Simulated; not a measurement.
{"material": "amorphous Hf₀.₅Si₀.₅O₁.₄₅N₀.₃₆ on 4H-SiC", "family": "amorphous insulators on GaN and silicon carbide", "design": {"channel": "4H-SiC", "host": "Si", "guest": "Hf", "share": 0.5, "nitrogen": 0.2}, "what": "one periodic stack of amorphous Hf₀.₅Si₀.₅O₁.₄₅N₀.₃₆ and 4H-SiC(0001), with two interfaces", "formula": "Hf19C120H24N16O64Si139", "method": "Quenched from the melt with the learned potential PET-MAD, and partly relaxed in r²SCAN with the channel's inner planes held. The barriers use this stack's line-up, HSE06 edges for the channel, and dielectric-dependent PBE0 edges for the vibrating glass. The channel is two mirrored halves, whose backs are capped with hydrogen and face each other across a gap.", "check_against_measurements": {"summary": "Barriers for holes were compared with 18 photoemission values from three groups, mostly of simple oxides on GaN. A change of insulator within one group's values was 0.63 eV off, against 1.03 eV for predicting no change, but among the metal oxides alone it was hardly better than predicting no change. Barriers for electrons failed the same check (1.6 eV off, no better than no change), and oxynitrides, the interface's own dipole and the other properties are unchecked.", "properties": {"barrier for holes": {"bar": "missed, with an error in a change of 0.63 eV, where 0.5 was allowed and predicting no change gives 1.03", "least_change_taken_as_resolved": "0.65 eV"}}, "failed": {"barrier for electrons": "an error in a change of 1.63 eV, against a bar of 0.50 and 1.60 for predicting no change"}}, "known_limit": "Against 12 measured cases on GaN and SiC, ten of this method's conduction edges were within about 0.8 eV, as often high as low. MgO's was about 3 eV too low, and that of an oxide of Al and Ti 1.5 eV too high. So a change in the barrier for electrons between insulators was no better than predicting none.", "caveats": ["By our own rule, a cell is partly crystallised if its cations' strongest Bragg peak is over half a perfect crystal's. Glassy ones have 0.15 to 0.4 of it, and some lie between.", "The hybrid's gaps of these glasses can miss those of real films by about 2 eV either way. Silica's is 9.9 eV against a measured 8.9 (Afanas'ev and Stesmans, 2000), and MgO's barriers on GaN are 2.3 eV for holes and 0.1 for electrons, against a measured 1.2 and 2.8 (Supardan and colleagues, 2019)."], "against_photoemission": "This very pair wasn't compared. In the check's Al₂Hf₂O₇ on 4H-SiC, the insulator's conduction edge over the channel's valence edge is 0.24 eV below one group's measured value, and the barrier for holes is 1.01 eV above one group's measured value. In the check's HfO₂ on 4H-SiC, the insulator's conduction edge over the channel's valence edge is 0.23 eV above one group's measured value, and the barrier for holes is 0.57 eV above one group's measured value. In the check's SiO₂ on 4H-SiC, the insulator's conduction edge over the channel's valence edge is 0.13 eV above one group's measured value, and the barrier for holes is 0.88 eV above one group's measured value. Nitrogen moves the valence edge, and this design may miss by another amount.", "quench_ps": 13.8, "partly_crystallised": false, "strongest_bragg_peak_of_the_cations": 0.216, "barriers_ev": {"electrons": 1.22, "holes": 1.44}, "r2scan_gap_at_one_k_point_ev": 3.018, "largest_force_left_ev_angstrom": 0.087, "structure_from_learned_potential": {"lattice_angstrom": [[9.228, 5.328, 0.0], [-9.228, 5.328, 0.0], [0.0, 0.0, 45.854]], "sites_fractional": [["Si", 0.0047, 0.502, 0.5979], ["Si", 0.1626, 0.8318, 0.5984], ["Si", 0.996, 0.9954, 0.5992], ["Si", 0.1608, 0.3343, 0.5995], ["Si", 0.3324, 0.6684, 0.5957], ["Si", 0.3294, 0.1682, 0.5972], ["Si", 0.4993, 0.4978, 0.5978], ["Si", 0.6627, 0.8317, 0.5984], ["Si", 0.5, 0.9991, 0.5948], ["Si", 0.6688, 0.3272, 0.6007], ["Si", 0.8331, 0.6682, 0.5984], ["Si", 0.8365, 0.164, 0.596], ["C", 0.1666, 0.6686, 0.5834], ["C", 0.3314, 0.9996, 0.5847], ["C", 0.1606, 0.1664, 0.5851], ["C", 0.3314, 0.4982, 0.5849], ["C", 0.4999, 0.8331, 0.5826], ["C", 0.5026, 0.3324, 0.5847], ["C", 0.6651, 0.666, 0.5846], ["C", 0.831, 0.9942, 0.5838], ["C", 0.6679, 0.1654, 0.5838], ["C", 0.8333, 0.4991, 0.5864], ["C", 0.9984, 0.8325, 0.584], ["C", 0.9996, 0.3347, 0.5833], ["Si", 0.1662, 0.667, 0.5425], ["Si", 0.3326, 0.9998, 0.5428], ["Si", 0.1648, 0.1668, 0.5434], ["Si", 0.3326, 0.4989, 0.5431], ["Si", 0.5006, 0.8334, 0.5419], ["Si", 0.5012, 0.3334, 0.5433], ["Si", 0.6666, 0.6668, 0.5431], ["Si", 0.833, 0.9983, 0.5428], ["Si", 0.6669, 0.167, 0.5426], ["Si", 0.8329, 0.4995, 0.5437], ["Si", 0.9995, 0.8333, 0.5429], ["Si", 0.0004, 0.3338, 0.5426], ["C", 0.1667, 0.5, 0.5291], ["C", 0.3333, 0.8333, 0.5291], ["C", 0.1667, 1.0, 0.5291], ["C", 0.3333, 0.3333, 0.5291], ["C", 0.5, 0.6667, 0.5291], ["C", 0.5, 0.1667, 0.5291], ["C", 0.6667, 0.5, 0.5291], ["C", 0.8333, 0.8333, 0.5291], ["C", 0.6667, 1.0, 0.5291], ["C", 0.8333, 0.3333, 0.5291], ["C", 0.0, 0.6667, 0.5291], ["C", 0.0, 0.1667, 0.5291], ["Si", 0.1667, 0.5, 0.4878], ["Si", 0.3333, 0.8333, 0.4878], ["Si", 0.1667, 1.0, 0.4878], ["Si", 0.3333, 0.3333, 0.4878], ["Si", 0.5, 0.6667, 0.4878], ["Si", 0.5, 0.1667, 0.4878], ["Si", 0.6667, 0.5, 0.4878], ["Si", 0.8333, 0.8333, 0.4878], ["Si", 0.6667, 1.0, 0.4878], ["Si", 0.8333, 0.3333, 0.4878], ["Si", 0.0, 0.6667, 0.4878], ["Si", 0.0, 0.1667, 0.4878], ["C", 0.1667, 0.6667, 0.4741], ["C", 0.3333, 0.0, 0.4741], ["C", 0.1667, 0.1667, 0.4741], ["C", 0.3333, 0.5, 0.4741], ["C", 0.5, 0.8333, 0.4741], ["C", 0.5, 0.3333, 0.4741], ["C", 0.6667, 0.6667, 0.4741], ["C", 0.8333, 0.0, 0.4741], ["C", 0.6667, 0.1667, 0.4741], ["C", 0.8333, 0.5, 0.4741], ["C", 0.0, 0.8333, 0.4741], ["C", 0.0, 0.3333, 0.4741], ["Si", 0.1667, 0.6667, 0.4329], ["Si", 0.3333, 0.0, 0.4329], ["Si", 0.1667, 0.1667, 0.4329], ["Si", 0.3333, 0.5, 0.4329], ["Si", 0.5, 0.8333, 0.4329], ["Si", 0.5, 0.3333, 0.4329], ["Si", 0.6667, 0.6667, 0.4329], ["Si", 0.8333, 0.0, 0.4329], ["Si", 0.6667, 0.1667, 0.4329], ["Si", 0.8333, 0.5, 0.4329], ["Si", 0.0, 0.8333, 0.4329], ["Si", 0.0, 0.3333, 0.4329], ["C", 1.0, 0.5, 0.4193], ["C", 0.1667, 0.8333, 0.4193], ["C", 0.0, 0.0, 0.4193], ["C", 0.1667, 0.3333, 0.4193], ["C", 0.3333, 0.6667, 0.4193], ["C", 0.3333, 0.1667, 0.4193], ["C", 0.5, 0.5, 0.4193], ["C", 0.6667, 0.8333, 0.4193], ["C", 0.5, 1.0, 0.4193], ["C", 0.6667, 0.3333, 0.4193], ["C", 0.8333, 0.6667, 0.4193], ["C", 0.8333, 0.1667, 0.4193], ["Si", 1.0, 0.5, 0.378], ["Si", 0.1667, 0.8333, 0.378], ["Si", 0.0, 0.0, 0.378], ["Si", 0.1667, 0.3333, 0.378], ["Si", 0.3333, 0.6667, 0.378], ["Si", 0.3333, 0.1667, 0.378], ["Si", 0.5, 0.5, 0.378], ["Si", 0.6667, 0.8333, 0.378], ["Si", 0.5, 1.0, 0.378], ["Si", 0.6667, 0.3333, 0.378], ["Si", 0.8333, 0.6667, 0.378], ["Si", 0.8333, 0.1667, 0.378], ["C", 0.1667, 0.6667, 0.3642], ["C", 0.3333, 0.0, 0.3642], ["C", 0.1667, 0.1667, 0.3642], ["C", 0.3333, 0.5, 0.3642], ["C", 0.5, 0.8333, 0.3642], ["C", 0.5, 0.3333, 0.3642], ["C", 0.6667, 0.6667, 0.3642], ["C", 0.8333, 0.0, 0.3642], ["C", 0.6667, 0.1667, 0.3642], ["C", 0.8333, 0.5, 0.3642], ["C", 0.0, 0.8333, 0.3642], ["C", 0.0, 0.3333, 0.3642], ["H", 0.1667, 0.6667, 0.3409], ["H", 0.3333, 0.0, 0.3409], ["H", 0.1667, 0.1667, 0.3409], ["H", 0.3333, 0.5, 0.3409], ["H", 0.5, 0.8333, 0.3409], ["H", 0.5, 0.3333, 0.3409], ["H", 0.6667, 0.6667, 0.3409], ["H", 0.8333, 0.0, 0.3409], ["H", 0.6667, 0.1667, 0.3409], ["H", 0.8333, 0.5, 0.3409], ["H", 0.0, 0.8333, 0.3409], ["H", 0.0, 0.3333, 0.3409], ["Si", 0.9989, 0.5007, 0.9999], ["Si", 0.1663, 0.8351, 0.0008], ["Si", 0.0003, 0.0042, 0.9995], ["Si", 0.1653, 0.3385, 0.0001], ["Si", 0.333, 0.6701, 0.999], ["Si", 0.3339, 0.1684, 0.0006], ["Si", 0.4944, 0.5012, 0.0013], ["Si", 0.6685, 0.8386, 0.9997], ["Si", 0.4976, 0.0014, 0.0002], ["Si", 0.6648, 0.3403, 0.999], ["Si", 0.8312, 0.6717, 0.9975], ["Si", 0.8336, 0.1698, 0.0009], ["C", 0.1654, 0.6672, 0.0137], ["C", 0.3326, 0.0021, 0.0145], ["C", 0.1668, 0.1708, 0.0132], ["C", 0.3306, 0.5035, 0.0137], ["C", 0.5008, 0.8358, 0.0133], ["C", 0.4986, 0.336, 0.0141], ["C", 0.6646, 0.6686, 0.0132], ["C", 0.8335, 0.0032, 0.0141], ["C", 0.6649, 0.1707, 0.0122], ["C", 0.8335, 0.5053, 0.0123], ["C", 0.9984, 0.8352, 0.0128], ["C", 0.9995, 0.3359, 0.0147], ["Si", 0.1664, 0.6664, 0.0548], ["Si", 0.3332, 0.0003, 0.0552], ["Si", 0.1663, 0.1672, 0.0547], ["Si", 0.3326, 0.5008, 0.055], ["Si", 0.5002, 0.8335, 0.0547], ["Si", 0.5, 0.3337, 0.0551], ["Si", 0.6666, 0.6671, 0.0546], ["Si", 0.8334, 0.0005, 0.055], ["Si", 0.6662, 0.1674, 0.0544], ["Si", 0.8335, 0.5015, 0.0543], ["Si", 0.9993, 0.8332, 0.0544], ["Si", 0.0002, 0.3338, 0.0553], ["C", 0.1667, 0.5, 0.0685], ["C", 0.3333, 0.8333, 0.0685], ["C", 0.1667, 1.0, 0.0685], ["C", 0.3333, 0.3333, 0.0685], ["C", 0.5, 0.6667, 0.0685], ["C", 0.5, 0.1667, 0.0685], ["C", 0.6667, 0.5, 0.0685], ["C", 0.8333, 0.8333, 0.0685], ["C", 0.6667, 1.0, 0.0685], ["C", 0.8333, 0.3333, 0.0685], ["C", 0.0, 0.6667, 0.0685], ["C", 0.0, 0.1667, 0.0685], ["Si", 0.1667, 0.5, 0.1098], ["Si", 0.3333, 0.8333, 0.1098], ["Si", 0.1667, 1.0, 0.1098], ["Si", 0.3333, 0.3333, 0.1098], ["Si", 0.5, 0.6667, 0.1098], ["Si", 0.5, 0.1667, 0.1098], ["Si", 0.6667, 0.5, 0.1098], ["Si", 0.8333, 0.8333, 0.1098], ["Si", 0.6667, 1.0, 0.1098], ["Si", 0.8333, 0.3333, 0.1098], ["Si", 0.0, 0.6667, 0.1098], ["Si", 0.0, 0.1667, 0.1098], ["C", 0.1667, 0.6667, 0.1236], ["C", 0.3333, 0.0, 0.1236], ["C", 0.1667, 0.1667, 0.1236], ["C", 0.3333, 0.5, 0.1236], ["C", 0.5, 0.8333, 0.1236], ["C", 0.5, 0.3333, 0.1236], ["C", 0.6667, 0.6667, 0.1236], ["C", 0.8333, 0.0, 0.1236], ["C", 0.6667, 0.1667, 0.1236], ["C", 0.8333, 0.5, 0.1236], ["C", 0.0, 0.8333, 0.1236], ["C", 0.0, 0.3333, 0.1236], ["Si", 0.1667, 0.6667, 0.1647], ["Si", 0.3333, 0.0, 0.1647], ["Si", 0.1667, 0.1667, 0.1647], ["Si", 0.3333, 0.5, 0.1647], ["Si", 0.5, 0.8333, 0.1647], ["Si", 0.5, 0.3333, 0.1647], ["Si", 0.6667, 0.6667, 0.1647], ["Si", 0.8333, 0.0, 0.1647], ["Si", 0.6667, 0.1667, 0.1647], ["Si", 0.8333, 0.5, 0.1647], ["Si", 0.0, 0.8333, 0.1647], ["Si", 0.0, 0.3333, 0.1647], ["C", 1.0, 0.5, 0.1783], ["C", 0.1667, 0.8333, 0.1783], ["C", 0.0, 0.0, 0.1783], ["C", 0.1667, 0.3333, 0.1783], ["C", 0.3333, 0.6667, 0.1783], ["C", 0.3333, 0.1667, 0.1783], ["C", 0.5, 0.5, 0.1783], ["C", 0.6667, 0.8333, 0.1783], ["C", 0.5, 1.0, 0.1783], ["C", 0.6667, 0.3333, 0.1783], ["C", 0.8333, 0.6667, 0.1783], ["C", 0.8333, 0.1667, 0.1783], ["Si", 1.0, 0.5, 0.2196], ["Si", 0.1667, 0.8333, 0.2196], ["Si", 0.0, 0.0, 0.2196], ["Si", 0.1667, 0.3333, 0.2196], ["Si", 0.3333, 0.6667, 0.2196], ["Si", 0.3333, 0.1667, 0.2196], ["Si", 0.5, 0.5, 0.2196], ["Si", 0.6667, 0.8333, 0.2196], ["Si", 0.5, 1.0, 0.2196], ["Si", 0.6667, 0.3333, 0.2196], ["Si", 0.8333, 0.6667, 0.2196], ["Si", 0.8333, 0.1667, 0.2196], ["C", 0.1667, 0.6667, 0.2334], ["C", 0.3333, 0.0, 0.2334], ["C", 0.1667, 0.1667, 0.2334], ["C", 0.3333, 0.5, 0.2334], ["C", 0.5, 0.8333, 0.2334], ["C", 0.5, 0.3333, 0.2334], ["C", 0.6667, 0.6667, 0.2334], ["C", 0.8333, 0.0, 0.2334], ["C", 0.6667, 0.1667, 0.2334], ["C", 0.8333, 0.5, 0.2334], ["C", 0.0, 0.8333, 0.2334], ["C", 0.0, 0.3333, 0.2334], ["H", 0.1667, 0.6667, 0.2567], ["H", 0.3333, 0.0, 0.2567], ["H", 0.1667, 0.1667, 0.2567], ["H", 0.3333, 0.5, 0.2567], ["H", 0.5, 0.8333, 0.2567], ["H", 0.5, 0.3333, 0.2567], ["H", 0.6667, 0.6667, 0.2567], ["H", 0.8333, 0.0, 0.2567], ["H", 0.6667, 0.1667, 0.2567], ["H", 0.8333, 0.5, 0.2567], ["H", 0.0, 0.8333, 0.2567], ["H", 0.0, 0.3333, 0.2567], ["Hf", 0.6679, 0.5659, 0.8204], ["O", 0.4579, 0.7317, 0.8575], ["Si", 0.0108, 0.0281, 0.7666], ["Si", 0.3078, 0.0494, 0.7597], ["O", 0.0698, 0.8722, 0.8242], ["O", 0.2461, 0.4362, 0.7385], ["Hf", 0.0199, 0.8235, 0.6663], ["Hf", 0.3794, 0.3009, 0.8691], ["Hf", 0.1449, 0.2249, 0.7219], ["O", 0.7003, 0.9904, 0.8768], ["O", 0.1214, 0.0738, 0.9043], ["O", 0.4758, 0.9822, 0.9646], ["O", 0.3451, 0.6924, 0.6312], ["N", 0.4229, 0.0713, 0.7311], ["O", 0.5314, 0.6423, 0.6962], ["N", 0.8155, 0.6867, 0.9593], ["Si", 0.0655, 0.0229, 0.8321], ["O", 0.0246, 0.8098, 0.8888], ["O", 0.6954, 0.0776, 0.6757], ["O", 0.4765, 0.4942, 0.965], ["O", 0.1466, 0.829, 0.6337], ["O", 0.0332, 0.5128, 0.6331], ["O", 0.1485, 0.3501, 0.6354], ["O", 0.7026, 0.6707, 0.8593], ["O", 0.7504, 0.1216, 0.8231], ["O", 0.6851, 0.1363, 0.769], ["O", 0.2053, 0.8743, 0.7657], ["N", 0.9592, 0.1391, 0.7486], ["Hf", 0.6378, 0.5062, 0.9398], ["O", 0.945, 0.631, 0.6856], ["O", 0.9816, 0.9789, 0.6353], ["Si", 0.482, 0.8236, 0.6479], ["O", 0.2251, 0.1386, 0.8459], ["Si", 0.5818, 0.1918, 0.7507], ["O", 0.4706, 0.849, 0.7957], ["Si", 0.9498, 0.3684, 0.8869], ["Si", 0.99, 0.3296, 0.951], ["O", 0.3108, 0.8515, 0.9171], ["Hf", 0.6681, 0.6661, 0.6621], ["O", 0.3257, 0.571, 0.791], ["Si", 0.8394, 0.8557, 0.9492], ["O", 0.3181, 0.3442, 0.9112], ["O", 0.5465, 0.6425, 0.916], ["Hf", 0.8575, 0.0362, 0.6639], ["N", 0.3352, 0.6841, 0.9613], ["Hf", 0.7595, 0.4578, 0.8738], ["N", 0.479, 0.1369, 0.6758], ["O", 0.5964, 0.4085, 0.901], ["O", 0.8856, 0.864, 0.7574], ["Hf", 0.541, 0.0502, 0.8059], ["N", 0.9449, 0.5214, 0.8982], ["O", 0.051, 0.3929, 0.7837], ["Hf", 0.8975, 0.1876, 0.7864], ["Hf", 0.1343, 0.7118, 0.8951], ["Hf", 0.6272, 0.7784, 0.8805], ["N", 0.8252, 0.8373, 0.6873], ["Hf", 0.2632, 0.561, 0.8527], ["O", 0.4308, 0.8162, 0.6812], ["Si", 0.083, 0.4304, 0.657], ["O", 0.851, 0.1888, 0.9653], ["O", 0.9834, 0.302, 0.9163], ["N", 0.0006, 0.0713, 0.8027], ["O", 0.2135, 0.5182, 0.6809], ["O", 0.1865, 0.8338, 0.9654], ["Hf", 0.4639, 0.3098, 0.6609], ["Si", 0.9845, 0.935, 0.891], ["Si", 0.7707, 0.5097, 0.7526], ["O", 0.5184, 0.7385, 0.7477], ["O", 0.1981, 0.6349, 0.7493], ["Si", 0.689, 0.1109, 0.858], ["O", 0.3312, 0.1688, 0.965], ["O", 0.5706, 0.3819, 0.844], ["O", 0.6975, 0.5922, 0.7363], ["O", 0.1859, 0.9453, 0.6925], ["O", 0.5238, 0.0697, 0.8487], ["Si", 0.3458, 0.0806, 0.6997], ["O", 0.7267, 0.4914, 0.7864], ["N", 0.6388, 0.8247, 0.6373], ["O", 0.8738, 0.5941, 0.8372], ["O", 0.9479, 0.9745, 0.8592], ["O", 0.9938, 0.4755, 0.9639], ["N", 0.6606, 0.2951, 0.6383], ["O", 0.0625, 0.3906, 0.861], ["O", 0.9396, 0.3584, 0.6778], ["Si", 0.1025, 0.7031, 0.7648], ["O", 0.0796, 0.6542, 0.7986], ["Si", 0.3329, 0.84, 0.9511], ["O", 0.158, 0.6994, 0.8513], ["Hf", 0.725, 0.7773, 0.7285], ["O", 0.0291, 0.1581, 0.6867], ["N", 0.4573, 0.152, 0.7817], ["Si", 0.1974, 0.4959, 0.7666], ["O", 0.2503, 0.5841, 0.8974], ["O", 0.6466, 0.4779, 0.6791], ["N", 0.7773, 0.2762, 0.8732], ["O", 0.8376, 0.8717, 0.9126], ["O", 0.6016, 0.6838, 0.7988], ["Hf", 0.8036, 0.4276, 0.6887], ["Hf", 0.1829, 0.1764, 0.9413], ["O", 0.506, 0.4965, 0.6339], ["Si", 0.6055, 0.1321, 0.6561], ["N", 0.1817, 0.0977, 0.7523], ["Hf", 0.3607, 0.649, 0.7083], ["O", 0.8501, 0.1568, 0.6306], ["O", 0.6582, 0.3651, 0.9639], ["O", 0.3256, 0.231, 0.6979], ["N", 0.712, 0.3509, 0.7335], ["O", 0.3216, 0.1806, 0.6319], ["N", 0.1554, 0.3441, 0.9613], ["N", 0.9956, 0.0011, 0.9619], ["O", 0.509, 0.9846, 0.6325], ["Hf", 0.342, 0.5367, 0.9311], ["O", 0.8315, 0.6819, 0.6345], ["Si", 0.4864, 0.7168, 0.7833], ["Si", 0.0424, 0.7099, 0.8284], ["O", 0.9474, 0.6208, 0.7491], ["O", 0.3543, 0.4421, 0.8497], ["O", 0.6958, 0.8535, 0.9639]]}, "structure_after_r2scan": {"lattice_angstrom": [[9.228, 5.328, 0.0], [-9.228, 5.328, 0.0], [0.0, 0.0, 45.854]], "sites_fractional": [["Si", 0.0056, 0.501, 0.5978], ["Si", 0.1634, 0.831, 0.5982], ["Si", 0.9968, 0.9949, 0.5989], ["Si", 0.1618, 0.3335, 0.5992], ["Si", 0.3329, 0.6679, 0.5957], ["Si", 0.3303, 0.1674, 0.5972], ["Si", 0.4998, 0.4966, 0.5977], ["Si", 0.6634, 0.8307, 0.5983], ["Si", 0.5002, 0.9976, 0.5946], ["Si", 0.6697, 0.326, 0.6004], ["Si", 0.8344, 0.6674, 0.5983], ["Si", 0.8372, 0.1631, 0.5961], ["C", 0.1671, 0.6677, 0.5833], ["C", 0.3323, 0.9991, 0.5847], ["C", 0.1618, 0.1658, 0.585], ["C", 0.3323, 0.498, 0.585], ["C", 0.5003, 0.8322, 0.5825], ["C", 0.503, 0.3316, 0.5846], ["C", 0.6659, 0.6651, 0.5846], ["C", 0.8316, 0.9938, 0.5838], ["C", 0.6682, 0.1637, 0.5837], ["C", 0.8342, 0.4984, 0.5863], ["C", 0.9992, 0.832, 0.5838], ["C", 0.9999, 0.3337, 0.5833], ["Si", 0.1663, 0.6669, 0.5426], ["Si", 0.3327, 0.9996, 0.5429], ["Si", 0.1649, 0.1666, 0.5433], ["Si", 0.3327, 0.4989, 0.5431], ["Si", 0.5006, 0.8332, 0.542], ["Si", 0.5013, 0.3333, 0.5432], ["Si", 0.6668, 0.6668, 0.5431], ["Si", 0.8329, 0.9981, 0.5428], ["Si", 0.667, 0.1667, 0.5426], ["Si", 0.8331, 0.4994, 0.5437], ["Si", 0.9996, 0.8331, 0.5429], ["Si", 0.0004, 0.3335, 0.5426], ["C", 0.1667, 0.5, 0.5291], ["C", 0.3333, 0.8333, 0.5291], ["C", 0.1667, 1.0, 0.5291], ["C", 0.3333, 0.3333, 0.5291], ["C", 0.5, 0.6667, 0.5291], ["C", 0.5, 0.1667, 0.5291], ["C", 0.6667, 0.5, 0.5291], ["C", 0.8333, 0.8333, 0.5291], ["C", 0.6667, 1.0, 0.5291], ["C", 0.8333, 0.3333, 0.5291], ["C", 0.0, 0.6667, 0.5291], ["C", 0.0, 0.1667, 0.5291], ["Si", 0.1667, 0.5, 0.4878], ["Si", 0.3333, 0.8333, 0.4878], ["Si", 0.1667, 1.0, 0.4878], ["Si", 0.3333, 0.3333, 0.4878], ["Si", 0.5, 0.6667, 0.4878], ["Si", 0.5, 0.1667, 0.4878], ["Si", 0.6667, 0.5, 0.4878], ["Si", 0.8333, 0.8333, 0.4878], ["Si", 0.6667, 1.0, 0.4878], ["Si", 0.8333, 0.3333, 0.4878], ["Si", 0.0, 0.6667, 0.4878], ["Si", 0.0, 0.1667, 0.4878], ["C", 0.1667, 0.6667, 0.4741], ["C", 0.3333, 0.0, 0.4741], ["C", 0.1667, 0.1667, 0.4741], ["C", 0.3333, 0.5, 0.4741], ["C", 0.5, 0.8333, 0.4741], ["C", 0.5, 0.3333, 0.4741], ["C", 0.6667, 0.6667, 0.4741], ["C", 0.8333, 0.0, 0.4741], ["C", 0.6667, 0.1667, 0.4741], ["C", 0.8333, 0.5, 0.4741], ["C", 0.0, 0.8333, 0.4741], ["C", 0.0, 0.3333, 0.4741], ["Si", 0.1667, 0.6667, 0.4329], ["Si", 0.3333, 0.0, 0.4329], ["Si", 0.1667, 0.1667, 0.4329], ["Si", 0.3333, 0.5, 0.4329], ["Si", 0.5, 0.8333, 0.4329], ["Si", 0.5, 0.3333, 0.4329], ["Si", 0.6667, 0.6667, 0.4329], ["Si", 0.8333, 0.0, 0.4329], ["Si", 0.6667, 0.1667, 0.4329], ["Si", 0.8333, 0.5, 0.4329], ["Si", 0.0, 0.8333, 0.4329], ["Si", 0.0, 0.3333, 0.4329], ["C", 1.0, 0.5, 0.4193], ["C", 0.1667, 0.8333, 0.4193], ["C", 0.0, 0.0, 0.4193], ["C", 0.1667, 0.3333, 0.4193], ["C", 0.3333, 0.6667, 0.4193], ["C", 0.3333, 0.1667, 0.4193], ["C", 0.5, 0.5, 0.4193], ["C", 0.6667, 0.8333, 0.4193], ["C", 0.5, 1.0, 0.4193], ["C", 0.6667, 0.3333, 0.4193], ["C", 0.8333, 0.6667, 0.4193], ["C", 0.8333, 0.1667, 0.4193], ["Si", 1.0, 0.5, 0.378], ["Si", 0.1667, 0.8333, 0.378], ["Si", 0.0, 0.0, 0.378], ["Si", 0.1667, 0.3333, 0.378], ["Si", 0.3333, 0.6667, 0.378], ["Si", 0.3333, 0.1667, 0.378], ["Si", 0.5, 0.5, 0.378], ["Si", 0.6667, 0.8333, 0.378], ["Si", 0.5, 1.0, 0.378], ["Si", 0.6667, 0.3333, 0.378], ["Si", 0.8333, 0.6667, 0.378], ["Si", 0.8333, 0.1667, 0.378], ["C", 0.1667, 0.6667, 0.3642], ["C", 0.3333, 0.0, 0.3642], ["C", 0.1667, 0.1667, 0.3642], ["C", 0.3333, 0.5, 0.3642], ["C", 0.5, 0.8333, 0.3642], ["C", 0.5, 0.3333, 0.3642], ["C", 0.6667, 0.6667, 0.3642], ["C", 0.8333, 0.0, 0.3642], ["C", 0.6667, 0.1667, 0.3642], ["C", 0.8333, 0.5, 0.3642], ["C", 0.0, 0.8333, 0.3642], ["C", 0.0, 0.3333, 0.3642], ["H", 0.1667, 0.6667, 0.3409], ["H", 0.3333, 0.0, 0.3409], ["H", 0.1667, 0.1667, 0.3409], ["H", 0.3333, 0.5, 0.3409], ["H", 0.5, 0.8333, 0.3409], ["H", 0.5, 0.3333, 0.3409], ["H", 0.6667, 0.6667, 0.3409], ["H", 0.8333, 0.0, 0.3409], ["H", 0.6667, 0.1667, 0.3409], ["H", 0.8333, 0.5, 0.3409], ["H", 0.0, 0.8333, 0.3409], ["H", 0.0, 0.3333, 0.3409], ["Si", 0.9998, 0.4983, 0.9997], ["Si", 0.1676, 0.8333, 0.0006], ["Si", 0.0011, 0.0023, 0.9996], ["Si", 0.1669, 0.3364, 0.0003], ["Si", 0.3343, 0.6686, 0.999], ["Si", 0.3348, 0.1666, 0.0008], ["Si", 0.496, 0.4997, 0.0014], ["Si", 0.6701, 0.8372, 0.9996], ["Si", 0.4985, 0.9997, 0.0001], ["Si", 0.6655, 0.338, 0.9992], ["Si", 0.8322, 0.6692, 0.9977], ["Si", 0.8342, 0.168, 0.0009], ["C", 0.1658, 0.6653, 0.0135], ["C", 0.3335, 0.0006, 0.0144], ["C", 0.1677, 0.169, 0.0134], ["C", 0.332, 0.5021, 0.0137], ["C", 0.5023, 0.8347, 0.0133], ["C", 0.4995, 0.3344, 0.0141], ["C", 0.6656, 0.6671, 0.0132], ["C", 0.8343, 0.0021, 0.0141], ["C", 0.6657, 0.169, 0.0122], ["C", 0.8346, 0.5032, 0.0122], ["C", 0.9998, 0.8336, 0.0128], ["C", 0.0003, 0.3342, 0.0147], ["Si", 0.1663, 0.6659, 0.0547], ["Si", 0.3333, 0.0001, 0.0551], ["Si", 0.1664, 0.1669, 0.0548], ["Si", 0.3328, 0.5006, 0.055], ["Si", 0.5005, 0.8332, 0.0546], ["Si", 0.5, 0.3334, 0.0551], ["Si", 0.6666, 0.6668, 0.0546], ["Si", 0.8335, 0.0003, 0.055], ["Si", 0.6661, 0.167, 0.0544], ["Si", 0.8338, 0.5012, 0.0542], ["Si", 0.9996, 0.8328, 0.0544], ["Si", 0.0004, 0.3335, 0.0553], ["C", 0.1667, 0.5, 0.0685], ["C", 0.3333, 0.8333, 0.0685], ["C", 0.1667, 1.0, 0.0685], ["C", 0.3333, 0.3333, 0.0685], ["C", 0.5, 0.6667, 0.0685], ["C", 0.5, 0.1667, 0.0685], ["C", 0.6667, 0.5, 0.0685], ["C", 0.8333, 0.8333, 0.0685], ["C", 0.6667, 1.0, 0.0685], ["C", 0.8333, 0.3333, 0.0685], ["C", 0.0, 0.6667, 0.0685], ["C", 0.0, 0.1667, 0.0685], ["Si", 0.1667, 0.5, 0.1098], ["Si", 0.3333, 0.8333, 0.1098], ["Si", 0.1667, 1.0, 0.1098], ["Si", 0.3333, 0.3333, 0.1098], ["Si", 0.5, 0.6667, 0.1098], ["Si", 0.5, 0.1667, 0.1098], ["Si", 0.6667, 0.5, 0.1098], ["Si", 0.8333, 0.8333, 0.1098], ["Si", 0.6667, 1.0, 0.1098], ["Si", 0.8333, 0.3333, 0.1098], ["Si", 0.0, 0.6667, 0.1098], ["Si", 0.0, 0.1667, 0.1098], ["C", 0.1667, 0.6667, 0.1236], ["C", 0.3333, 0.0, 0.1236], ["C", 0.1667, 0.1667, 0.1236], ["C", 0.3333, 0.5, 0.1236], ["C", 0.5, 0.8333, 0.1236], ["C", 0.5, 0.3333, 0.1236], ["C", 0.6667, 0.6667, 0.1236], ["C", 0.8333, 0.0, 0.1236], ["C", 0.6667, 0.1667, 0.1236], ["C", 0.8333, 0.5, 0.1236], ["C", 0.0, 0.8333, 0.1236], ["C", 0.0, 0.3333, 0.1236], ["Si", 0.1667, 0.6667, 0.1647], ["Si", 0.3333, 0.0, 0.1647], ["Si", 0.1667, 0.1667, 0.1647], ["Si", 0.3333, 0.5, 0.1647], ["Si", 0.5, 0.8333, 0.1647], ["Si", 0.5, 0.3333, 0.1647], ["Si", 0.6667, 0.6667, 0.1647], ["Si", 0.8333, 0.0, 0.1647], ["Si", 0.6667, 0.1667, 0.1647], ["Si", 0.8333, 0.5, 0.1647], ["Si", 0.0, 0.8333, 0.1647], ["Si", 0.0, 0.3333, 0.1647], ["C", 1.0, 0.5, 0.1783], ["C", 0.1667, 0.8333, 0.1783], ["C", 0.0, 0.0, 0.1783], ["C", 0.1667, 0.3333, 0.1783], ["C", 0.3333, 0.6667, 0.1783], ["C", 0.3333, 0.1667, 0.1783], ["C", 0.5, 0.5, 0.1783], ["C", 0.6667, 0.8333, 0.1783], ["C", 0.5, 1.0, 0.1783], ["C", 0.6667, 0.3333, 0.1783], ["C", 0.8333, 0.6667, 0.1783], ["C", 0.8333, 0.1667, 0.1783], ["Si", 1.0, 0.5, 0.2196], ["Si", 0.1667, 0.8333, 0.2196], ["Si", 0.0, 0.0, 0.2196], ["Si", 0.1667, 0.3333, 0.2196], ["Si", 0.3333, 0.6667, 0.2196], ["Si", 0.3333, 0.1667, 0.2196], ["Si", 0.5, 0.5, 0.2196], ["Si", 0.6667, 0.8333, 0.2196], ["Si", 0.5, 1.0, 0.2196], ["Si", 0.6667, 0.3333, 0.2196], ["Si", 0.8333, 0.6667, 0.2196], ["Si", 0.8333, 0.1667, 0.2196], ["C", 0.1667, 0.6667, 0.2334], ["C", 0.3333, 0.0, 0.2334], ["C", 0.1667, 0.1667, 0.2334], ["C", 0.3333, 0.5, 0.2334], ["C", 0.5, 0.8333, 0.2334], ["C", 0.5, 0.3333, 0.2334], ["C", 0.6667, 0.6667, 0.2334], ["C", 0.8333, 0.0, 0.2334], ["C", 0.6667, 0.1667, 0.2334], ["C", 0.8333, 0.5, 0.2334], ["C", 0.0, 0.8333, 0.2334], ["C", 0.0, 0.3333, 0.2334], ["H", 0.1667, 0.6667, 0.2567], ["H", 0.3333, 0.0, 0.2567], ["H", 0.1667, 0.1667, 0.2567], ["H", 0.3333, 0.5, 0.2567], ["H", 0.5, 0.8333, 0.2567], ["H", 0.5, 0.3333, 0.2567], ["H", 0.6667, 0.6667, 0.2567], ["H", 0.8333, 0.0, 0.2567], ["H", 0.6667, 0.1667, 0.2567], ["H", 0.8333, 0.5, 0.2567], ["H", 0.0, 0.8333, 0.2567], ["H", 0.0, 0.3333, 0.2567], ["Hf", 0.6752, 0.5581, 0.8206], ["O", 0.4647, 0.7254, 0.8583], ["Si", 0.0193, 0.0195, 0.7669], ["Si", 0.3156, 0.0431, 0.7595], ["O", 0.0831, 0.8683, 0.8247], ["O", 0.2519, 0.4292, 0.7376], ["Hf", 0.023, 0.8212, 0.6661], ["Hf", 0.3913, 0.297, 0.8698], ["Hf", 0.1502, 0.2177, 0.7218], ["O", 0.7106, 0.9834, 0.8766], ["O", 0.1318, 0.0569, 0.9053], ["O", 0.4776, 0.9797, 0.9646], ["O", 0.347, 0.6935, 0.6312], ["N", 0.4306, 0.0672, 0.7308], ["O", 0.5325, 0.6332, 0.6958], ["N", 0.8171, 0.6825, 0.9593], ["Si", 0.0765, 0.0184, 0.8325], ["O", 0.0215, 0.7921, 0.8882], ["O", 0.6977, 0.0758, 0.6757], ["O", 0.4798, 0.4918, 0.965], ["O", 0.1487, 0.8282, 0.6334], ["O", 0.0355, 0.5109, 0.633], ["O", 0.1501, 0.3477, 0.6352], ["O", 0.7089, 0.665, 0.8591], ["O", 0.7593, 0.1131, 0.8229], ["O", 0.6941, 0.1313, 0.7688], ["O", 0.213, 0.8674, 0.765], ["N", 0.9658, 0.1292, 0.7489], ["Hf", 0.64, 0.5021, 0.9398], ["O", 0.9484, 0.6279, 0.6849], ["O", 0.9822, 0.9782, 0.635], ["Si", 0.485, 0.8222, 0.648], ["O", 0.2357, 0.1354, 0.8463], ["Si", 0.5893, 0.1855, 0.7505], ["O", 0.4793, 0.8404, 0.7957], ["Si", 0.9575, 0.358, 0.8868], ["Si", 0.9931, 0.3251, 0.9511], ["O", 0.3157, 0.848, 0.9168], ["Hf", 0.671, 0.6627, 0.6619], ["O", 0.3348, 0.5618, 0.7901], ["Si", 0.8427, 0.8518, 0.9494], ["O", 0.3236, 0.3381, 0.9114], ["O", 0.5503, 0.6348, 0.916], ["Hf", 0.8606, 0.0349, 0.6638], ["N", 0.3376, 0.6811, 0.9611], ["Hf", 0.7694, 0.4515, 0.8738], ["N", 0.4839, 0.1366, 0.6755], ["O", 0.6049, 0.4043, 0.9007], ["O", 0.895, 0.8551, 0.7575], ["Hf", 0.5498, 0.0423, 0.8057], ["N", 0.9532, 0.5103, 0.8979], ["O", 0.0584, 0.386, 0.7829], ["Hf", 0.9058, 0.181, 0.7863], ["Hf", 0.1399, 0.7032, 0.8952], ["Hf", 0.635, 0.7716, 0.8808], ["N", 0.8288, 0.8338, 0.6871], ["Hf", 0.2718, 0.5535, 0.8534], ["O", 0.4364, 0.8138, 0.6815], ["Si", 0.0867, 0.4291, 0.6567], ["O", 0.8528, 0.186, 0.9653], ["O", 0.9888, 0.2912, 0.9165], ["N", 0.0107, 0.064, 0.8028], ["O", 0.2183, 0.5177, 0.6804], ["O", 0.1895, 0.8316, 0.9652], ["Hf", 0.466, 0.3082, 0.661], ["Si", 0.9917, 0.9241, 0.8913], ["Si", 0.7786, 0.5029, 0.7524], ["O", 0.5274, 0.7334, 0.7475], ["O", 0.2073, 0.6294, 0.7493], ["Si", 0.698, 0.1027, 0.8577], ["O", 0.3319, 0.1669, 0.9651], ["O", 0.5804, 0.3743, 0.844], ["O", 0.7089, 0.5873, 0.7354], ["O", 0.1911, 0.9403, 0.6924], ["O", 0.5325, 0.0593, 0.8484], ["Si", 0.3513, 0.0752, 0.6995], ["O", 0.7337, 0.4849, 0.7862], ["N", 0.6408, 0.8232, 0.6372], ["O", 0.8823, 0.5897, 0.837], ["O", 0.9596, 0.9699, 0.8598], ["O", 0.9959, 0.4712, 0.9637], ["N", 0.6634, 0.2939, 0.638], ["O", 0.0732, 0.3804, 0.8615], ["O", 0.9439, 0.3551, 0.6776], ["Si", 0.1106, 0.6965, 0.7647], ["O", 0.0882, 0.6493, 0.7986], ["Si", 0.3356, 0.8373, 0.951], ["O", 0.1653, 0.6913, 0.8514], ["Hf", 0.7338, 0.7723, 0.7289], ["O", 0.0336, 0.1538, 0.6867], ["N", 0.4659, 0.1444, 0.7814], ["Si", 0.2054, 0.4888, 0.766], ["O", 0.2568, 0.5786, 0.8977], ["O", 0.6509, 0.4751, 0.6785], ["N", 0.7861, 0.2689, 0.8725], ["O", 0.8444, 0.8653, 0.9127], ["O", 0.6108, 0.6765, 0.7984], ["Hf", 0.8066, 0.4242, 0.6882], ["Hf", 0.1843, 0.1705, 0.9412], ["O", 0.5073, 0.4942, 0.6338], ["Si", 0.6095, 0.1312, 0.6558], ["N", 0.1895, 0.091, 0.7521], ["Hf", 0.3661, 0.6449, 0.7081], ["O", 0.8508, 0.1555, 0.6307], ["O", 0.6595, 0.3622, 0.964], ["O", 0.3296, 0.2252, 0.6979], ["N", 0.7176, 0.3445, 0.7332], ["O", 0.3247, 0.1798, 0.632], ["N", 0.1582, 0.3405, 0.9614], ["N", 0.9975, 0.9983, 0.962], ["O", 0.5111, 0.983, 0.6325], ["Hf", 0.346, 0.532, 0.9318], ["O", 0.8343, 0.6811, 0.6343], ["Si", 0.4947, 0.7085, 0.7831], ["Si", 0.0515, 0.7045, 0.8285], ["O", 0.956, 0.6111, 0.7489], ["O", 0.3678, 0.4389, 0.8501], ["O", 0.6993, 0.8509, 0.9638]]}, "definitions": "The barrier for holes is the channel's valence edge less the insulator's, and that for electrons is the insulator's conduction edge less the channel's. By our own rule, the glass's valence edge passes over one filled level for every 20 anions, which in oxides usually puts it 0.2 to 0.7 eV under the highest, and with nitrogen can put it further. Its conduction edge passes over up to as many empty levels that are spread over fewer than ten atoms.", "run_times": ["r²SCAN and HSE06 on the channel's crystal (8 atoms): 8 s on 16 vCPUs (Intel Xeon).", "melt, quench and vibrations of the glass with PET-MAD, 6 runs (107 atoms): 2,197 to 2,683 s each on 4 vCPUs (AMD EPYC).", "r²SCAN relaxation of the glass in the DFT code, 6 runs (107 atoms): 166 to 1,080 s each on 16 vCPUs (AMD EPYC, Intel Xeon).", "levels of the glass in the DFT code, once with HSE06 and twice with dielectric-dependent PBE0, 6 runs (107 atoms): 377 to 903 s each on 16 vCPUs (AMD EPYC, Intel Xeon).", "melt and quench of the insulator on the channel with PET-MAD, 10 runs (286 atoms): 690 to 2,000 s each on 16 vCPUs (AMD EPYC, Intel Xeon).", "r²SCAN relaxation of the stack in the DFT code, 10 runs (382 atoms): 276 to 646 s each on 16 vCPUs (AMD EPYC, Intel Xeon)."]}